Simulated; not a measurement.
{"formula": "BiPtTe", "space_group": "P2_13", "property": "Bader charges", "method": {"name": "r²SCAN+rVV10, with Bader's analysis of the density", "program": "our DFT code", "known_error": "In our tests on over 100 crystals, our DFT code's and VASP's mean charges of an element differed by 0.01 e in the median, and by about 0.3 e at most, in perchlorates, where our DFT code's match a calculation with all the electrons."}, "notes": ["A Bader charge is not an oxidation state: in a salt it's usually smaller, and in an alloy it also counts how the atoms share the space.", "Our own script averages the atoms' charges, and gives any maximum of the density on a bond between two like atoms of a non-metal or metalloid to those atoms.", "Electrons between the atoms, as in an electride, count as an atom's unless the density has a maximum there.", "The values leave out spin–orbit coupling."], "values": {"mean_charges_e": {"Bi": 0.66, "Pt": -0.65, "Te": -0.01}, "mean_basin_volumes_Å3": {"Bi": 24.8, "Pt": 22.8, "Te": 27.3}}, "structure": {"cell": {"a": 6.69}, "sites": [["Bi", "4a", 0.3688, 0.3688, 0.3688], ["Pt", "4a", 0.0043, 0.0043, 0.0043], ["Te", "4a", 0.6268, 0.6268, 0.6268]], "relaxed_in": "r²SCAN+rVV10", "starting_structure": "a calculated one from the Materials Project"}, "ground_state": {"method": "r²SCAN+rVV10", "program": "our DFT code", "energy_above_hull_meV_per_atom": 0, "magnetic_order": "none"}, "notes_on_the_results": {"notes": ["The remaining notes are on the crystal's structure and ground state.", "An estimate puts this formula's other structure higher. It rests on a stored DFT result in our DFT code's r²SCAN, shifted by a fit to the scale of our DFT code's r²SCAN+rVV10. Only the shift depends on a structure that a learned potential relaxed."]}, "run_times": {"this_property": ["Our DFT code, r²SCAN+rVV10 single point with Bader charges (12 atoms, 432 k-points): 17 s on 16 vCPUs (AMD EPYC)."]}}